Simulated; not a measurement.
{"formula": "Nb2CoRh5", "space_group": "Amm2", "property": "relaxed structure and formation energy", "method": {"name": "r²SCAN", "program": "dft", "known_error": "On magnetic metals in our tests, it missed measured formation enthalpies by 0.08 eV per atom and volumes by 2% on average. Its competing phases and elements may have used any of our builds. Put on one zero, their energies agreed within 0.13 meV per atom in nine of ten, but about one magnetic run in fifty ended in another state."}, "notes": ["A learned potential took the relaxation's first steps, and DFT finished it. No distortion of lower symmetry was looked for, except any that an order of spins or orbitals brings, so the crystal may be unstable against one.", "The hull is built from a list of measured and predicted phases of these elements, in the same method. Most of those were relaxed by a learned potential and then loosely by DFT, which in a few left the potential's cell as it was.", "In our tests the cohesive energies of 22 transition metals missed by 0.4 eV per atom on average, and a compound carries its elements' errors in proportion.", "The states at the Fermi level are averaged over about 0.1 eV.", "A label such as Nb1 counts that element's sites, in the structure's order.", "The formation energy is relative to bcc Nb, ferromagnetic fcc Co (lower in r²SCAN than its usual form) and fcc Rh.", "Our list of phases has no other structure of this formula, so none was compared.", "r²SCAN puts the magnetic metals Cr, Fe and Co too low in energy beside many of their compounds, so one that has been made can seem unstable, most of all where that element is among its competing phases. In our tests, the formation energies of CoSb, Co₂P, Zr₂Co, HfCo₂, FeGe, FeSi and Cr₃Si lay about 0.1 to 0.2 eV per atom above measured ones, but those of Pt's alloys with Cr or Fe (CrPt₃, FePt, FePt₃ and Fe₃Pt) lay about as far below.", "r²SCAN can give a metal moments that are too large, or that the real one lacks, and can choose the wrong order."], "structure": {"cell": {"a": 4.383, "b": 5.485, "c": 9.442}, "sites": [["Nb", "2a", 0, 0, 0], ["Nb", "2b", 0.5, 0, 0.3327], ["Co", "2a", 0, 0, 0.5007], ["Rh", "2b", 0.5, 0, 0.8279], ["Rh", "4d", 0, 0.245, 0.7492], ["Rh", "4e", 0.5, 0.2431, 0.5793]], "relaxed_in": "r²SCAN", "before_relaxation": {"source": "a calculated one from the Open Quantum Materials Database", "space_group": "Amm2", "cell": {"a": 4.408, "b": 5.51, "c": 9.527}, "sites": [["Nb", "2a", 0, 0, 0], ["Nb", "2b", 0.5, 0, 0.3363], ["Co", "2a", 0, 0, 0.504], ["Rh", "2b", 0.5, 0, 0.8297], ["Rh", "4d", 0, 0.2463, 0.7481], ["Rh", "4e", 0.5, 0.2414, 0.582]]}}, "values": {"formation_energy_eV_per_atom": -0.485, "energy_above_hull_meV_per_atom": 11, "cohesive_energy_eV_per_atom": 6.08, "band_gap_eV": 0.0, "states_at_fermi_level_per_eV_per_atom": 0.55, "unenhanced_sommerfeld_coefficient_mJ_per_K2_per_mol_of_atoms": 1.29, "density_g_per_cm3": 11.11, "volume_Å3_per_atom": 14.19, "magnetic_order": "antiferromagnetic", "kind_of_order_is_decided_in_this_method": true, "net_moment_μB_per_formula_unit": 0.0, "dimensions_of_bonding": 3, "is_polar": true, "nearest_neighbours_Å": {"Co–Rh": 2.67, "Rh–Rh": 2.67, "Nb–Rh": 2.68}, "neighbours": {"Nb1": "10 Rh at 2.71 to 2.74 Å and 2 Co at 2.74 Å [anticuboctahedron]", "Nb2": "10 Rh at 2.68 to 2.78 Å and 2 Co at 2.71 Å [anticuboctahedron]", "Co": "8 Rh (4 at 2.67, 2 at 2.70 and 2 at 2.76 Å) and 4 Nb (2 at 2.71 and 2 at 2.74 Å) [anticuboctahedron]", "Rh1": "8 Rh (4 at 2.68, 2 at 2.70 and 2 at 2.76 Å) and 4 Nb (2 at 2.73 and 2 at 2.74 Å) [anticuboctahedron]", "Rh2": "6 Rh at 2.68 to 2.80 Å, 2 Co at 2.70 and 2.76 Å and 4 Nb (3 at 2.72 and 1 at 2.74 Å) [anticuboctahedron]", "Rh3": "6 Rh at 2.67 to 2.82 Å, 2 Co at 2.67 Å and 4 Nb (1 at 2.68, 2 at 2.71 and 1 at 2.78 Å) [anticuboctahedron]"}, "shortest_distances_of_other_pairs_Å": {"Nb–Nb": 3.83}, "lowest_mixture_of_other_formulas": [{"formula": "NbRh3", "space_group": "P6_3/mmc", "share_of_atoms": 0.833, "formation_energy_eV_per_atom": -0.582, "structure_is_from": "the Materials Project"}, {"formula": "NbCo", "space_group": "Pm-3m", "share_of_atoms": 0.083, "formation_energy_eV_per_atom": -0.127, "structure_is_from": "the Materials Project"}, {"formula": "Co", "share_of_atoms": 0.083}], "energy_above_that_mixture_meV_per_atom": 11}, "run_times": {"relaxation_and_ground_state": ["The learned potential PET-OMat, first guess at the structure, which DFT may not use (8 atoms): 9 s on 4 vCPUs (AMD EPYC).", "r²SCAN single point, 7 runs (8 atoms): from 17 s (96 k-points, spin-polarised) to 35 s (512 k-points, spin-polarised, light settings) on 4 vCPUs (AMD EPYC), summing to 3.1 min.", "r²SCAN single point, 7 runs (spin-polarised): from 18 s (16 atoms, 216 k-points, light settings) to 31 s (16 atoms, 240 k-points, light settings) on 16 vCPUs (AMD EPYC), summing to 2.8 min.", "r²SCAN relaxation, 2 runs (spin-polarised): 20 s (8 atoms, 336 k-points, 5 steps) and 23 s (16 atoms, 180 k-points, 4 steps) on 16 vCPUs (AMD EPYC).", "r²SCAN single point with band energies (16 atoms, 392 k-points, bands at 192 k-points, spin-polarised): 65 s on 16 vCPUs (AMD EPYC).", "Together these used 86 vCPU-minutes."]}}